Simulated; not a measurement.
{"material": "amorphous SiO₂/largely crystalline HfO₂ with an oxide layer of 50% Sm and 50% Sr", "family": "dipole layers between amorphous silica and largely crystalline hafnia", "design": {"dopant": "Sm", "codopant": "Sr", "share": 50}, "added_cations_1e14_per_cm2": {"Sm": 3.63, "Sr": 3.63}, "method": "Learned potentials made this structure. NEP89 quenched the two films, and PET-MAD relaxed them, and then, with every mass set to 25 u, melted the middle of the stack at 5000 K, held it at 3200 K for 4.5 ps, cooled it to 1400 K in 9 ps and then to 100 K, and relaxed it. r²SCAN in our DFT code at 500 eV (PAW, Γ point, dipole correction) then relaxed it for up to 12 steps, towards 0.12 eV/Å. Atoms tagged 0 stayed where the potentials put them, and those tagged 2 moved as one body. The undoped stacks' and crystalline oxides' values were calculated beforehand in our DFT code, with the same PAW files. A threshold shift is the vacuum step of a blank, which is the same stack with a layer of HfO₂, less this stack's. The learned potential is poor for open 4f shells, so it melted Y in place of Sm, and only the DFT relaxation tells the two apart. There Sm is trivalent, with its 4f electrons held in the core, so their levels are left out of the gap.", "check_against_measurements": "This method missed its check: for six elements, differences between mean shifts were 0.32 V off, where 0.25 was allowed and predicting no change gives 0.44. That supports a large change's direction, and not its size. The other quantities are unchecked. No measured shift was compared for Sm. Measured with Sr alone, in other stacks: the most negative of five caps of unknown dose (Kirsch et al., Applied Physics Letters, 2008), whose shifts were 0.25 to 0.6 V in size (Sivasubramani et al., VLSI Symposium 2007).", "limits": "There is no silicon channel, gate metal or fixed charge, and the layer was put at the interface by hand. The potentials have no explicit long-range electrostatics. PET-MAD's energies favour large dipoles more than r²SCAN's do, so it probably exaggerates differences between layers. The slab's free faces can set its gap. The melt's height is fixed by an assumed volume for each oxide, which the added thickness mostly repeats.", "note": "This is one small glass. Its step scatters from glass to glass by 0.6 to 1.2 V, depending on the layer, so only the mean of many is a prediction. A state's shares are as our DFT code divides it among the atoms, and another division would give other shares.", "caution": "Some of these results are doubtful; see the notes after them.", "zero_of_the_shifts": "The blank only adds HfO₂ to HfO₂, which should shift nothing, yet its vacuum step lies 0.26 ± 0.05 V from that of the stack with no layer, for an unknown cause. So the zero of these shifts is unsure by about that much, and those from the blank were mostly more negative than the measured ones.", "threshold_shift_of_all_cells_V": {"mean": -0.923, "standard_error": 0.067, "cells": 128, "mean_from_the_stack_with_no_layer": -0.659}, "r2SCAN": {"vacuum_step_hafnia_less_silica_eV": -0.71, "slab_gap_eV": 4.045, "highest_filled_state_shares": {"Si": 0.04, "O": 0.94, "Hf": 0.0, "Sr": 0.02, "Sm": 0.0}, "lowest_empty_state_shares": {"Si": 0.05, "O": 0.58, "Hf": 0.15, "Sr": 0.09, "Sm": 0.13}, "threshold_shift_V": -1.311, "largest_force_left_eV_per_angstrom": 0.119, "dopants": {"Sm": {"effective_coordination_number": 5.3, "oxygen_bond_angstrom": 2.319, "share_of_its_oxygens_on_Si": 0.24, "share_of_its_oxygens_on_Hf": 0.82}, "Sr": {"effective_coordination_number": 5.05, "oxygen_bond_angstrom": 2.5, "share_of_its_oxygens_on_Si": 0.73, "share_of_its_oxygens_on_Hf": 0.4}}, "Si_O_Si_bridges": 42, "oxygens_on_one_Si": 12, "O_O_bonds": 0}, "structure_from_the_learned_potentials": {"cell_angstrom": [10.5, 10.5, 29.0], "elements": "Si O O Si O O Si O O O O O O O O O O O Si Si O Si O O O O Si Si O O Si O O Si Si O Si O Si Si O O O O Si Si O O O O O O O Si Si O O O Si Si Si O O Si O O O Si O O O Si O Hf Hf O Hf O O O Hf O O Hf O O O O O O Hf Hf Hf O O O O Hf O Hf Hf O O Hf Hf O O Hf O Hf Hf O Hf O Hf O Hf O O O O O Hf O O Hf O O O Hf O O O O O O O O O O O Hf O Hf Sr Sm Sm O O O O O O O Sr Sm O O Sr Sm O Sr", "tags": "110110010111001001101111011001000100010100000111100100100011011010001010111222122112212221121211222211121221122221121111221122121121211221221112111111111111111111", "positions_angstrom": [[5.475, 9.815, 10.729], [3.239, 6.457, 9.945], [6.627, 9.704, 5.362], [8.193, 0.168, 17.272], [10.164, 6.486, 14.254], [6.718, 4.893, 7.556], [4.509, 2.993, 8.269], [5.866, 2.952, 9.206], [7.6, 8.615, 7.654], [10.179, 8.468, 12.557], [6.555, 6.143, 12.181], [6.762, 9.894, 9.765], [5.556, 5.339, 5.218], [1.045, 4.351, 5.879], [4.113, 9.884, 9.863], [8.348, 3.036, 8.219], [1.243, 9.675, 5.493], [7.489, 4.689, 10.189], [2.928, 5.99, 11.537], [0.204, 8.68, 6.269], [5.565, 8.323, 11.297], [9.33, 2.067, 12.098], [9.674, 0.418, 12.037], [1.368, 6.383, 12.031], [4.457, 6.346, 7.338], [0.528, 2.425, 17.863], [5.473, 7.334, 12.549], [7.862, 9.688, 6.439], [9.864, 2.401, 6.182], [1.824, 2.097, 10.586], [4.021, 10.445, 8.378], [7.293, 3.114, 5.771], [2.915, 6.08, 5.245], [0.601, 2.228, 9.616], [3.371, 5.82, 8.401], [4.822, 3.277, 6.689], [7.117, 3.914, 8.799], [7.761, 2.07, 12.602], [1.555, 5.878, 6.135], [7.754, 6.083, 11.016], [3.652, 4.265, 8.818], [3.831, 10.454, 5.258], [1.917, 5.953, 7.716], [3.85, 1.557, 8.468], [6.113, 4.17, 6.217], [0.459, 9.843, 12.052], [7.543, 7.254, 9.921], [1.546, 10.41, 13.032], [5.54, 0.336, 11.937], [1.891, 1.73, 6.111], [5.171, 9.845, 7.397], [0.062, 0.842, 8.894], [8.015, 0.734, 6.927], [0.844, 2.901, 6.616], [10.408, 6.822, 12.7], [9.223, 9.119, 5.761], [2.683, 10.059, 7.543], [0.941, 3.118, 8.229], [0.087, 9.776, 9.232], [7.753, 8.712, 9.249], [2.395, 0.167, 6.056], [3.908, 6.913, 12.569], [9.189, 6.155, 11.756], [8.362, 2.306, 6.748], [1.023, 9.53, 10.539], [4.749, 7.971, 5.339], [0.517, 7.113, 5.878], [4.431, 6.442, 5.724], [9.162, 9.236, 9.772], [0.293, 8.938, 7.876], [9.798, 2.673, 10.65], [5.069, 9.499, 5.798], [7.231, 0.144, 18.622], [6.1, 2.122, 19.498], [9.307, 3.527, 18.004], [3.775, 9.096, 21.962], [4.892, 7.347, 22.251], [6.257, 0.344, 23.723], [7.671, 3.327, 19.22], [3.773, 5.601, 21.962], [4.89, 0.346, 22.248], [0.485, 7.46, 17.622], [4.017, 1.839, 13.686], [7.556, 9.09, 23.352], [3.775, 2.098, 21.96], [2.409, 6.741, 19.424], [9.025, 5.593, 21.963], [6.301, 2.09, 21.765], [8.7, 0.34, 23.774], [3.54, 5.408, 17.571], [0.279, 9.099, 19.001], [2.307, 9.094, 23.356], [4.021, 5.466, 19.519], [3.451, 3.848, 23.775], [5.908, 5.474, 18.41], [5.194, 1.949, 17.75], [8.7, 3.839, 23.772], [4.889, 3.849, 22.248], [8.704, 7.342, 23.78], [7.552, 2.09, 23.349], [4.53, 2.122, 15.539], [10.312, 7.441, 20.155], [3.345, 4.489, 11.85], [2.304, 2.097, 23.351], [5.814, 8.616, 15.999], [1.008, 3.847, 23.724], [9.026, 9.09, 21.962], [3.731, 0.36, 17.981], [4.292, 7.312, 15.828], [10.144, 7.342, 22.254], [10.14, 3.842, 22.249], [1.055, 9.085, 21.771], [7.555, 5.591, 23.352], [2.863, 1.347, 19.412], [6.134, 8.998, 19.614], [3.456, 7.349, 23.782], [1.135, 2.073, 19.745], [0.654, 4.904, 17.376], [6.154, 3.348, 15.155], [5.147, 0.303, 20.078], [6.303, 9.088, 21.767], [6.263, 7.342, 23.725], [2.262, 3.671, 17.294], [2.332, 4.048, 19.338], [6.258, 3.845, 23.723], [2.304, 5.597, 23.354], [7.079, 7.054, 16.218], [1.051, 2.09, 21.767], [8.533, 1.745, 16.877], [0.642, 5.744, 19.384], [6.302, 5.592, 21.766], [5.013, 7.247, 20.166], [1.052, 5.591, 21.769], [10.329, 3.835, 20.051], [9.01, 5.559, 18.615], [3.45, 0.348, 23.773], [9.024, 2.089, 21.959], [2.135, 9.51, 18.21], [1.013, 7.341, 23.73], [1.009, 0.346, 23.724], [0.005, 0.388, 20.048], [7.329, 5.77, 19.7], [7.601, 7.685, 19.53], [10.14, 0.341, 22.249], [1.926, 2.746, 12.824], [8.264, 2.818, 14.898], [2.688, 7.535, 17.371], [8.765, 4.361, 16.229], [7.473, 10.035, 15.904], [2.826, 1.699, 16.72], [4.992, 3.746, 20.171], [10.029, 2.729, 13.409], [4.963, 8.967, 17.933], [3.523, 3.894, 15.667], [3.714, 9.935, 13.533], [9.36, 6.482, 16.351], [5.893, 8.277, 13.819], [9.478, 9.748, 17.647], [7.663, 9.984, 13.134], [5.354, 5.35, 16.257], [4.608, 10.437, 15.777], [5.391, 2.902, 11.989]]}, "structure_after_r2SCAN": {"cell_angstrom": [10.5, 10.5, 29.0], "elements": "Si O O Si O O Si O O O O O O O O O O O Si Si O Si O O O O Si Si O O Si O O Si Si O Si O Si Si O O O O Si Si O O O O O O O Si Si O O O Si Si Si O O Si O O O Si O O O Si O Hf Hf O Hf O O O Hf O O Hf O O O O O O Hf Hf Hf O O O O Hf O Hf Hf O O Hf Hf O O Hf O Hf Hf O Hf O Hf O Hf O O O O O Hf O O Hf O O O Hf O O O O O O O O O O O Hf O Hf Sr Sm Sm O O O O O O O Sr Sm O O Sr Sm O Sr", "tags": "110110010111001001101111011001000100010100000111100100100011011010001010111222122112212221121211222211121221122221121111221122121121211221221112111111111111111111", "positions_angstrom": [[5.546, 9.764, 10.642], [3.328, 6.511, 9.893], [6.627, 9.704, 5.362], [8.443, 0.023, 16.967], [10.393, 6.371, 14.059], [6.718, 4.893, 7.556], [4.509, 2.993, 8.269], [5.869, 2.949, 9.195], [7.6, 8.615, 7.654], [10.194, 8.382, 12.373], [6.693, 6.145, 12.126], [6.831, 9.903, 9.697], [5.556, 5.339, 5.218], [1.045, 4.351, 5.879], [4.139, 9.897, 9.86], [8.348, 3.036, 8.219], [1.243, 9.675, 5.493], [7.514, 4.667, 10.171], [3.07, 6.008, 11.464], [0.204, 8.68, 6.269], [5.6, 8.22, 11.065], [9.489, 2.024, 11.944], [9.891, 0.402, 11.892], [1.499, 6.362, 11.879], [4.457, 6.346, 7.338], [0.742, 2.329, 17.506], [5.59, 7.333, 12.397], [7.862, 9.688, 6.439], [9.864, 2.401, 6.182], [1.87, 2.104, 10.615], [4.021, 10.445, 8.378], [7.293, 3.114, 5.771], [2.915, 6.08, 5.245], [0.682, 2.223, 9.599], [3.371, 5.82, 8.401], [4.822, 3.277, 6.689], [7.117, 3.914, 8.799], [7.916, 1.951, 12.379], [1.555, 5.878, 6.135], [7.87, 6.052, 10.954], [3.652, 4.265, 8.818], [3.831, 10.454, 5.258], [1.917, 5.953, 7.716], [3.85, 1.557, 8.468], [6.113, 4.17, 6.217], [0.574, 9.742, 11.989], [7.692, 7.245, 9.885], [1.598, 10.144, 13.094], [5.686, 0.229, 11.878], [1.891, 1.73, 6.111], [5.171, 9.845, 7.397], [0.184, 0.828, 8.873], [8.015, 0.734, 6.927], [0.844, 2.901, 6.616], [10.532, 6.757, 12.524], [9.223, 9.119, 5.761], [2.683, 10.059, 7.543], [0.941, 3.118, 8.229], [0.163, 9.775, 9.229], [7.834, 8.716, 9.23], [2.395, 0.167, 6.056], [4.019, 6.945, 12.499], [9.331, 6.034, 11.62], [8.362, 2.306, 6.748], [1.153, 9.461, 10.474], [4.749, 7.971, 5.339], [0.517, 7.113, 5.878], [4.431, 6.442, 5.724], [9.217, 9.289, 9.771], [0.293, 8.938, 7.876], [9.854, 2.696, 10.515], [5.069, 9.499, 5.798], [7.45, -0.071, 18.272], [6.336, 2.018, 19.151], [9.513, 3.437, 17.736], [4.024, 8.96, 21.593], [5.142, 7.212, 21.882], [6.507, 0.209, 23.354], [7.896, 3.25, 18.97], [4.023, 5.466, 21.594], [5.14, 0.211, 21.879], [0.742, 7.336, 17.376], [4.042, 1.685, 13.415], [7.805, 8.954, 22.983], [4.024, 1.963, 21.592], [2.689, 6.599, 19.074], [9.275, 5.458, 21.594], [6.551, 1.955, 21.396], [8.95, 0.205, 23.405], [3.806, 5.259, 17.161], [0.51, 8.984, 18.69], [2.557, 8.959, 22.987], [4.27, 5.311, 19.115], [3.7, 3.713, 23.406], [6.174, 5.34, 18.058], [5.46, 1.875, 17.388], [8.949, 3.703, 23.404], [5.139, 3.714, 21.88], [8.954, 7.207, 23.411], [7.802, 1.954, 22.98], [4.616, 2.013, 15.229], [10.569, 7.322, 19.823], [3.547, 4.526, 11.76], [2.554, 1.961, 22.982], [6.018, 8.606, 15.702], [1.258, 3.711, 23.356], [9.276, 8.954, 21.593], [3.969, 0.264, 17.733], [4.573, 7.248, 15.407], [10.394, 7.206, 21.885], [10.39, 3.706, 21.88], [1.305, 8.95, 21.402], [7.805, 5.456, 22.983], [3.123, 1.271, 19.145], [6.367, 8.844, 19.27], [3.706, 7.213, 23.413], [1.363, 1.948, 19.375], [0.808, 4.8, 17.026], [6.221, 3.209, 14.654], [5.375, 0.179, 19.693], [6.553, 8.953, 21.398], [6.512, 7.207, 23.356], [2.418, 3.594, 16.916], [2.561, 3.947, 18.953], [6.508, 3.71, 23.354], [2.554, 5.462, 22.986], [7.276, 7.068, 15.937], [1.301, 1.955, 21.398], [8.788, 1.617, 16.751], [0.897, 5.637, 19.05], [6.552, 5.456, 21.398], [5.284, 7.089, 19.796], [1.302, 5.455, 21.4], [10.578, 3.696, 19.7], [9.256, 5.455, 18.36], [3.7, 0.212, 23.404], [9.274, 1.954, 21.59], [2.343, 9.461, 17.92], [1.263, 7.206, 23.361], [1.259, 0.211, 23.355], [0.211, 0.278, 19.683], [7.548, 5.654, 19.396], [7.851, 7.566, 19.16], [10.39, 0.205, 21.88], [2.08, 2.938, 12.83], [8.372, 2.578, 14.713], [2.96, 7.475, 16.992], [8.75, 4.271, 16.019], [7.703, 10.07, 15.536], [3.028, 1.609, 16.496], [5.223, 3.605, 19.804], [10.174, 2.698, 13.247], [5.133, 8.828, 17.611], [3.534, 3.755, 15.205], [3.817, 9.814, 13.313], [9.523, 6.457, 16.134], [6.091, 8.335, 13.566], [9.7, 9.544, 17.267], [7.864, 9.914, 12.852], [5.687, 5.257, 15.845], [4.766, 10.364, 15.518], [5.565, 2.819, 11.937]]}, "notes_on_the_results": {"known_limit": "Where our DFT code holds a lanthanide's 4f shell in the core, it uses pslibrary's PAW files with an added f projector. That projector was set by agreement with VASP, so a repeat in VASP isn't wholly independent. "}, "run_times": ["melt and quench of 2 cells with the learned potential PET-MAD, 64 runs (162 atoms): 2,085 to 5,682 s each on 4 vCPUs (AMD EPYC, Intel Xeon).", "r²SCAN relaxation in our DFT code, 128 runs (162 atoms): 158 to 825 s each on 16 vCPUs (AMD EPYC, Intel Xeon).", "HSE06 single point in our DFT code, 4 runs (162 atoms): 717 to 1,024 s each on 16 vCPUs (Intel Xeon)."]}